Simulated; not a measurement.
{"formula": "Ga7AlSb8", "space_group": "F-43m", "property": "a calculation that gave no result", "of": {"calculation": "full electron–phonon transport", "settings": {"carriers": "electrons"}}, "method": {"name": "An attempt at the Boltzmann equation with all phonons and electron–phonon matrix elements in PBEsol at the structure given", "program": "ABINIT 10.8.3, and our DFT code for HSE06's bands"}, "notes": ["The remaining notes are on the crystal's structure and ground state.", "Without spin–orbit coupling, a narrow gap in r²SCAN+rVV10 of a compound of Sb, Te, Hg or Tl can be too wide as well as too narrow.", "With spin–orbit coupling a gap in r²SCAN+rVV10 is usually too narrow, so it needn't be nearer the real one than the gap without."], "structure": {"cell": {"a": 12.222}, "sites": [["Ga", "4a", 0, 0, 0], ["Ga", "24g", 0.0002, 0.25, 0.25], ["Al", "4b", 0.5, 0.5, 0.5], ["Sb", "16e", 0.3746, 0.3746, 0.3746], ["Sb", "16e", 0.875, 0.875, 0.875]], "relaxed_in": "r²SCAN+rVV10", "starting_structure": "an ordered model of a disordered alloy, made by putting other elements into a structure from the Materials Project or the Crystallography Open Database and relaxing it with the learned potential PET-OMat"}, "ground_state": {"method": "r²SCAN+rVV10", "program": "our DFT code", "energy_above_hull_meV_per_atom": 1, "magnetic_order": "none"}, "notes_on_the_results": {"notes": ["It was stopped before it finished."]}, "run_times": {"this_calculation": ["ABINIT, PBEsol search for band valleys with its ground state (16 atoms, bands with spin–orbit coupling): 3.6 h on 32 vCPUs (Intel Xeon).", "ABINIT, PBEsol DFPT electron–phonon coupling with its ground state and iterative Boltzmann mobilities, unfinished (16 atoms, 2×2×2 q-mesh, bands with spin–orbit coupling): 20 h on 60 vCPUs (AMD EPYC)."]}}